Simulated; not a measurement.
{"formula": "Na4Ce2Br9", "space_group": "P-3c1", "property": "orbital make-up of the electronic states", "method": {"name": "r²SCAN+U (U = 1 eV on Ce), with Löwdin's projections of the states", "program": "dft", "known_error": "We haven't tested it with a U on an f shell, and without a U another choice of orbitals often changes a share by 10 to 60% of itself, and typically moves a centre by 0.1 eV, or by 0.3 for an early metal's d and 0.7 for a metal's p."}, "notes": ["The DFT code projects the states on free atoms' orbitals, made orthogonal by Löwdin's method, and our own script averages over energy, so counts and shares are approximate.", "A shell's centre is the mean energy of the middle 80% of its filled states, over all its element's atoms, and its marks are the means around their 10% and 90% points. Its count includes its share of the bonds, so a formally empty shell has one too.", "Energies are from the valence-band top, and states are counted down to −12 eV, or −17 for Ce 5d and Br 4p. A shell may have gaps between its marks, so its centre is a mean and needn't be a level. Weight in a distant band can pull a mark far out, and the centre too.", "The U lowers the filled states of the shell that it acts on and raises the empty ones, so these figures depend on its size.", "The shares of the highest filled and the lowest empty state are means over any states that are degenerate with them. Those within 0.3 eV can differ, since a flatter band nearby can outweigh that state.", "The rest of the states lies in shells that aren't named, such as most elements' outer s, or in no orbital, as between the atoms. Most metals' empty p shells aren't projected on, so their neighbours' counts and shares take in part of that weight.", "The d shell of Ce is wide enough to take in part of the neighbours' states, so its weight in the filled states can be too high.", "These states are calculated without spin–orbit coupling, which would split Br 4p and Ce 4f.", "The remaining notes are on the crystal's structure and ground state.", "In our tests on UO₂, CeO₂ and CeF₃, the gap in r²SCAN+U was about 1 to 3 eV too narrow (against the measured gaps in Chen and Kaltsoyannis, J. Phys. Chem. C 126, 11426, 2022; Lukens et al., Chemical Science, 2023; and Itoh et al., Journal of Luminescence, 2009).", "r²SCAN+U can choose the wrong magnetic order, or give one to a crystal that really has none."], "caution": "The crystal's structure or ground state is in some doubt; see the notes after the results.", "values": {"filled_shells": {"Ce 5d": {"electrons_per_atom": 1.5, "centre_eV": null, "lower_mark_eV": null, "upper_mark_eV": -1.4}, "Ce 4f": {"electrons_per_atom": 1.4, "centre_eV": -0.92, "lower_mark_eV": -2.2, "upper_mark_eV": 0.0}, "Br 4p": {"electrons_per_atom": 5.5, "centre_eV": -4.64, "lower_mark_eV": -5.5, "upper_mark_eV": -3.9}}, "shares_within_0.3_eV_of_the_valence_band_top_percent": {"Ce 4f": 58, "Ce 5d": 35, "Br 4p": 4, "the rest": 3}, "shares_within_0.3_eV_of_the_conduction_band_bottom_percent": {"Ce 4f": 93, "Ce 5d": 3, "Br 4p": 3, "the rest": 1}, "shares_of_the_highest_filled_state_percent": {"Ce 4f": 59, "Ce 5d": 34, "Br 4p": 3, "the rest": 3}, "shares_of_the_lowest_empty_state_percent": {"Ce 4f": 96, "Br 4p": 2, "Ce 5d": 1, "the rest": 1}, "other_spins_edge_below_the_valence_band_top_eV": 3.79, "other_spins_edge_above_the_conduction_band_bottom_eV": 0.79, "top_and_bottom_have_opposite_spins": false}, "structure": {"cell": {"a": 7.501, "c": 20.096}, "sites": [["Na", "4d", "1/3", "2/3", 0.0135], ["Na", "4d", "1/3", "2/3", 0.3238], ["Ce", "4c", 0, 0, 0.1536], ["Br", "6f", 0.3139, 0, 0.25], ["Br", "12g", 0.0229, 0.3577, 0.9161]], "relaxed_in": "r²SCAN+U (U = 1 eV on Ce)", "starting_structure": "a calculated one from the Alexandria database"}, "ground_state": {"method": "r²SCAN+U", "program": "dft", "energy_above_hull_meV_per_atom": 23, "magnetic_order": "ferromagnetic", "kind_of_order_is_decided_in_this_method": false}, "notes_on_the_results": {"notes": ["Part of Ce 5d lies far down, among the s bands, which pull its lower mark down to −14.1 eV, and can pull its centre too, which comes out at −5.45 eV, so neither is given as a value.", "The remaining notes are on the crystal's structure and ground state.", "The magnetic order is undecided, since the lowest states are too close to rank with confidence.", "The electrons with a U may settle in several states, and this is the lowest that a search found in this cell."]}, "run_times": {"this_property": ["r²SCAN+U single point with density of states (30 atoms, 75 k-points, 243-point k-mesh for the density of states, spin-polarised): 5.4 min on 16 vCPUs (Intel Xeon)."]}}